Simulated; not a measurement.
{"formula": "YbHgSn", "space_group": "P6_3mc", "property": "Seebeck coefficient against doping and temperature", "of": {"carriers": "holes"}, "method": {"name": "Boltzmann equation at a constant relaxation time, on HSE06's bands with spin–orbit coupling, as our own script fitted them to its levels and r²SCAN's", "program": "The DFT code and BoltzTraP2 26.3.1", "known_error": "In our tests on five undoped semimetals at 300 K, it had the wrong sign in two, and missed the measured coefficients by 8 to 79 μV/K, while it gave another, Fe₂VAl, a false gap of about 1 eV. In later tests with the DFT code on ScAs and WSi₂, whose bands overlap by over 1 eV, it had the right signs, and missed their small coefficients by up to 7 μV/K. Our only test on a doped crystal whose bands overlap by over 0.1 eV in r²SCAN was Cu₃SbSe₄, which is really a semiconductor, and there it missed measured coefficients by up to 370 μV/K."}, "notes": ["Each mass is that of one parabolic band with as many holes and the same conductivity or Seebeck coefficient. Those are of the holes alone, and count the undoped crystal's own among them.", "The values without an axis are for grains of all orientations side by side.", "While one sign of carrier conducts, the coefficient depends on how the relaxation time changes with energy, and not on its length. The second set of values has scattering in proportion to the density of states, which in doped crystals missed measurements by more, nearly always falling short, and sometimes had the wrong sign. Among undoped semimetals it had the measured sign in CoSi, NbP, NbAs, TaAs and ScAs, but on r²SCAN's bands not in Fe₂VAl.", "Doping only moves the Fermi level in the static crystal's bands, which is crude at 10²¹ per cm³. Phonon drag and polarons are left out, and whether the crystal can be so doped or so heated isn't calculated.", "The remaining notes are on the crystal's structure and ground state.", "r²SCAN binds trivalent Yb too weakly, by about 0.6 eV for each Yb atom beyond its usual error, and divalent YbCl₂ by 0.4, in our tests against measurement. It also puts Yb's filled 4f levels too high, which narrows the gap of a compound of divalent Yb or closes it."], "caution": "Some of these results are doubtful; see the notes after them.", "values": {"seebeck_coefficient_microvolt_per_K": null}, "structure": {"cell": {"a": 4.826, "c": 7.649}, "sites": [["Yb", "2a", 0, 0, 0], ["Hg", "2b", "1/3", "2/3", 0.1843], ["Sn", "2b", "1/3", "2/3", 0.7825]], "relaxed_in": "r²SCAN", "starting_structure": "a calculated one from the Materials Project"}, "ground_state": {"method": "r²SCAN", "program": "dft", "energy_above_hull_meV_per_atom": 0, "magnetic_order": "none"}, "notes_on_the_results": {"notes": ["The fit to HSE06's levels misses by more than our check allows. So the figures are only a guide, and aren't counted as this crystal's values.", "The bands are r²SCAN's, corrected by a fit to HSE06's own levels at 62 k-points. Near the edges the fit misses a point that is left out of it by about 54 meV, on average.", "The bands have an overlap of 0.64 eV, against an overlap of 0.51 eV in r²SCAN with spin–orbit coupling. A narrow gap or an overlap can change much with the method, and these results with it. HSE06 places f bands only roughly, so these results would be unreliable if the narrow f bands of Yb lay near a band edge, which this calculation doesn't tell.", "Within 0.3 eV of their top, the valence bands have maxima at a point near k = (0.05, 0.05, 0) (6 valleys, in one spin–orbit branch), at a point near k = (0, 0, 0.06) (2 valleys, 0.01 eV lower) and at a point near k = (0.08, 0, 0.02) (6 valleys, in one spin–orbit branch, 0.02 eV lower). Here k is in the reciprocal axes of the conventional cell. Near the valence band's top the fit misses one of HSE06's own levels by 215 meV, so a valley there may be only the fit's, and the holes' masses and coefficients may be well off. Valleys with a barrier of under 15 meV between them count as one. Where the coupling parts the spins, a valley that is named for a point may lie beside it.", "BoltzTraP2 interpolated the bands from 636 k-points that symmetry leaves distinct, and misses further points in and around the overlap by about 4 meV.", "If the real crystal has a gap, even HSE06 may leave it too narrow or closed, since the structure was relaxed without one, which can move the bonds that set it.", "The undoped crystal's own electrons and holes change the coefficient by 10 μV/K or more up to 10²⁰ per cm³ at 300 K, up to 10²⁰ at 600 K and up to 10²¹ at 900 K, and the second set's often at heavier doping and lower temperature too. Those values, of which some even have their sign reversed, hang on the overlap, and on giving electrons and holes the same relaxation time.", "The undoped values hang on the overlap, and the coefficient above all on the assumption that electrons and holes have the same relaxation time. At 300, 600 and 900 K the two sets disagree even in its sign, so the bands alone don't settle it.", "The highest power factor is sought among the dopings of 10¹⁷ to 10²¹ per cm³ that give the coefficient the carriers' own sign, and leave the Fermi level within 0.5 eV of the overlap. At 900 K it is still rising at one of those limits. At 300, 600 and 900 K its coefficient is under 100 μV/K in size, so the carriers' own conduction of heat would leave a poor thermoelectric.", "The remaining notes are on the crystal's structure and ground state.", "Learned potentials relaxed some other structures of this formula and put them higher, and DFT didn't calculate them, so one may still be lower.", "Spin–orbit coupling takes the ground state's density of states at the Fermi level from 0.23 to 0.44 per eV per atom."]}, "run_times": {"this_property": ["r²SCAN+SOC single point with band energies, 13 runs (6 atoms, 486 k-points): from 16 s (bands at 8 k-points) to 36 s (bands at 82 k-points) on 16 vCPUs (AMD EPYC), summing to 6.2 min.", "Gaussian-process model of a hybrid's correction to the bands, 5 runs: 2 to 9 s each on 4 vCPUs (AMD EPYC), summing to 25 s.", "HSE06+SOC single point with band energies, 5 runs (6 atoms, 48 k-points, light settings): from 5.8 min (bands at 9 k-points) to 8.5 min (bands at 12 k-points) on 16 vCPUs (AMD EPYC), summing to 34 min.", "BoltzTraP2, band interpolation and Boltzmann transport (6 atoms, 28 bands, 636 irreducible k-points): 61 s on 4 vCPUs (AMD EPYC).", "BoltzTraP2, band interpolation and search for valleys (6 atoms, 28 bands, 636 irreducible k-points): 39 s on 4 vCPUs (AMD EPYC).", "Together these used 11 vCPU-hours."]}}